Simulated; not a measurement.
{"formula": "CsSrVO4", "space_group": "P2_1/m", "property": "Bader charges", "method": {"name": "r²SCAN, with Bader's analysis of the density", "program": "our DFT code", "known_error": "In our tests on over 100 crystals, our DFT code's and VASP's mean charges of an element differed by 0.01 e in the median, and by about 0.3 e at most, in perchlorates, where our DFT code's match a calculation with all the electrons."}, "notes": ["A Bader charge is not an oxidation state: in a salt it's usually smaller, and in an alloy it also counts how the atoms share the space.", "Our own script averages the atoms' charges, and gives any maximum of the density on a bond between two like atoms of a non-metal or metalloid to those atoms.", "The remaining notes are on the crystal's structure and ground state.", "In a chromate or an alkali metal's vanadate, the gap in r²SCAN can be too wide, as four were by 15 to 23% in our tests."], "structure": {"cell": {"a": 6.13, "b": 5.992, "c": 7.959, "beta": 106.5}, "sites": [["Cs", "2e", 0.2117, 0.25, 0.4321], ["Sr", "2e", 0.2768, 0.25, 0.948], ["V", "2e", 0.7374, 0.25, 0.8391], ["O", "2e", 0.9061, 0.25, 0.7006], ["O", "2e", 0.9155, 0.25, 0.0461], ["O", "4f", 0.4405, 0.5231, 0.1859]], "relaxed_in": "r²SCAN", "starting_structure": "a calculated one from the Alexandria database"}, "values": {"mean_charges_e": {"Cs": 0.88, "Sr": 1.64, "V": 2.19, "O": -1.18}, "mean_basin_volumes_Å3": {"Cs": 37.1, "Sr": 17.6, "V": 7.4, "O": 18.4}}, "ground_state": {"method": "r²SCAN", "program": "our DFT code", "energy_above_hull_meV_per_atom": 22, "magnetic_order": "none"}, "notes_on_the_results": {"notes": ["The basins leave out 3% of the cell, where the density is under 0.001 electrons per bohr³."]}, "run_times": {"this_property": ["Our DFT code, r²SCAN single point with Bader charges (14 atoms, 150 k-points): 12 s on 16 vCPUs (Intel Xeon)."]}}